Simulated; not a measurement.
{"material": "3 layers of MoS₂, stacked as AbA BcB AbA", "series": ["3 layers of MoS₂: the stacking changes", "MoS₂ in alternating (ABA) stacking: the number of layers changes"], "method": "Plane-wave PAW DFT in VASP, with static nuclei and a dipole correction, for a free-standing stack. It's relaxed in r²SCAN+rVV10 at 380 eV and 12×12 k-points, and again in each of rev-vdW-DF2, optB86b-vdW and LDA, on that method's own lattice. The lattice is the lone layer's. HSE06-D3(BJ) gives single points on the r²SCAN+rVV10 structures, at 350 eV and 9×9 k-points. Levels are generalised Kohn–Sham ones, on the mesh and the lines of symmetry, or for HSE06 on its mesh and at the main method's edges and valleys. Spin–orbit coupling is left out unless it's named, and starts with spin were tried in r²SCAN+rVV10. Each layer's type of structure is assumed, and it may never have been made in that form. The stacking is chosen, and keeps its threefold symmetry. It needn't be the lowest. The FFT grids are set by hand, so that compared runs share them, and VASP warns wherever one is under its accurate size.", "definitions": "A stacking's letters are its planes' sites from the bottom, with capitals for the anions and a space between layers. Two layers are parallel if the sites run the same way from the first plane of each to its second. The binding energy is against the layers alone on the same lattice, per area of one interface, and a spacing is between the facing planes of atoms. The potential's step is the electrostatic potential in the vacuum above less that below, and so is positive where the dipole points up. An electron's vacuum level is that much higher below than above. The polarisation is the dipole per area, which is ε₀ times the step. The moved electrons are those that cross the middle of a gap as the layers are put together.", "known_errors": ["Against measurements, r²SCAN+rVV10's mean absolute error, as a share of their mean, is 16% for the steps of BN's and four dichalcogenides' parallel stacks of 2 to 6 layers (chiefly Wang et al., arXiv:2108.07659, and Cao et al., arXiv:2407.20303; 14 values, mostly too low; 18% in changes between like cases, with 13 of 16 the right way; mark met); 0.3% for hexagonal layers' lattice constants, against their bulk crystals' (11 values, mostly too high; 2.2% in changes between like cases, with 53 of 53 the right way; mark met); 1.6% for the distances between layers' middles, against their bulk crystals' (13 values, mostly too high; 3.4% in changes between like cases, with 67 of 67 the right way; mark met). The marks are our own, and were set beforehand.", "r²SCAN+rVV10's steps are 10% off measured ones in bilayers and 20% in thicker stacks, for BN and dichalcogenides. It puts MoS₂'s above those of WS₂, MoSe₂ and WSe₂, where the one study of all four puts it lowest.", "The LDA has no long-range dispersion. Its binding energies in an early sample of bilayers differ from r²SCAN+rVV10's by 34% (144 cases, mostly below, and 50% at worst).", "Band edges and gaps weren't checked against measurements. These methods' gaps, HSE06's included, are usually under a free layer's quasiparticle gap."], "layers": [{"layer": "MoS₂", "structure": "trigonal prismatic (H)", "r²SCAN+rVV10": {"own_lattice_constant_A": 3.171, "strain_percent": 0.0, "size_of_its_own_step_V": 0.0}}], "each_layer_against_the_one_below": ["parallel", "parallel"], "lattice_constant_A": {"r²SCAN+rVV10": 3.171, "rev-vdW-DF2": 3.163, "optB86b-vdW": 3.161, "LDA": 3.12}, "binding_energy_meV_per_A2": {"r²SCAN+rVV10": 21.9, "LDA": 12.7}, "spacings_from_the_bottom_A": {"r²SCAN+rVV10": [3.102, 3.102], "rev-vdW-DF2": [3.017, 3.017], "optB86b-vdW": [3.038, 3.038], "LDA": [2.89, 2.89]}, "potential's_step_mV": {"r²SCAN+rVV10": 0.0, "rev-vdW-DF2": 0.0, "optB86b-vdW": 0.0, "LDA": 0.0, "HSE06-D3(BJ)": 0.0}, "methods_agree_on_its_sign": "too small to tell", "polarisation_pC_per_m": {"r²SCAN+rVV10": 0.0, "rev-vdW-DF2": 0.0, "optB86b-vdW": 0.0, "LDA": 0.0, "HSE06-D3(BJ)": 0.0}, "rise_of_the_mean_potential_at_the_atoms_from_each_layer_to_the_next_mV": {"r²SCAN+rVV10": [-45.8, 45.8], "rev-vdW-DF2": [-51.4, 51.4], "rev-vdW-DF2 with spin–orbit coupling": [-51.3, 51.3], "optB86b-vdW": [-48.6, 48.6], "LDA": [-66.0, 66.0], "HSE06": [-42.6, 42.6]}, "electrons_moved_up_across_each_gap_1e12_per_cm2": {"r²SCAN+rVV10": [1.69, -1.69]}, "gap_eV": {"r²SCAN+rVV10": 1.169, "rev-vdW-DF2": 1.069, "rev-vdW-DF2 with spin–orbit coupling": 1.04, "optB86b-vdW": 1.103, "LDA": 0.945, "HSE06": 1.579}, "valence_and_conduction_edges_against_the_vacuum_above_eV": {"r²SCAN+rVV10": [-5.552, -4.383], "rev-vdW-DF2": [-5.548, -4.48], "rev-vdW-DF2 with spin–orbit coupling": [-5.545, -4.505], "optB86b-vdW": [-5.526, -4.423], "LDA": [-5.425, -4.48], "HSE06": [-5.796, -4.216]}, "their_places": {"r²SCAN+rVV10": ["Γ, with 20%, 60% and 20% on the layers from the bottom", "K, with 50%, 0% and 50% on the layers from the bottom"], "rev-vdW-DF2 with spin–orbit coupling": ["Γ, with 20%, 61% and 20% on the layers from the bottom", "0.53 of the way from Γ to K, with 31%, 39% and 31% on the layers from the bottom"], "HSE06": ["Γ, with 20%, 60% and 20% on the layers from the bottom", "K, with 50%, 0% and 50% on the layers from the bottom"]}, "r²SCAN+rVV10_structure": {"cell_A": [[2.7463, -1.5856, 0.0], [2.7463, 1.5856, 0.0], [0.0, 0.0, 30.0]], "fractional_positions": {"S": "0.0000 0.0000 0.2407; 0.0000 0.0000 0.3446; 0.3333 0.3333 0.4481; 0.3333 0.3333 0.5519; 0.0000 0.0000 0.6554; 0.0000 0.0000 0.7593", "Mo": "0.3333 0.3333 0.2927; 0.6667 0.6667 0.5000; 0.3333 0.3333 0.7073"}}, "run_times": ["r²SCAN+rVV10 relaxation in VASP, 3 runs (3 atoms): 57 to 117 s each on 8 vCPUs (AMD EPYC, Intel Xeon).", "r²SCAN+rVV10 relaxation in VASP (9 atoms): 270 s on 16 vCPUs (Intel Xeon).", "r²SCAN+rVV10 single point and bands in VASP (9 atoms): 363 s on 16 vCPUs (AMD EPYC).", "rev-vdW-DF2 relaxation in VASP, 3 runs (3 to 9 atoms): 40 to 264 s each on 8 vCPUs (AMD EPYC, Intel Xeon).", "rev-vdW-DF2 single point and bands in VASP (9 atoms): 99 s on 16 vCPUs (AMD EPYC).", "rev-vdW-DF2 single point and bands with spin–orbit coupling in VASP (9 atoms): 284 s on 32 vCPUs (Intel Xeon).", "optB86b-vdW relaxation in VASP, 3 runs (3 to 9 atoms): 47 to 224 s each on 8 vCPUs (AMD EPYC, Intel Xeon).", "optB86b-vdW single point and bands in VASP (9 atoms): 86 s on 16 vCPUs (AMD EPYC).", "LDA relaxation in VASP, 3 runs (3 to 9 atoms): 29 to 173 s each on 8 vCPUs (AMD EPYC, Intel Xeon).", "LDA single point and bands in VASP (9 atoms): 96 s on 16 vCPUs (AMD EPYC).", "r²SCAN+rVV10 single points with spin in VASP (9 atoms): 585 s on 16 vCPUs (AMD EPYC).", "r²SCAN+rVV10 single points of the layers, together and alone, in VASP (9 atoms): 348 s on 16 vCPUs (AMD EPYC).", "HSE06-D3(BJ) single point in VASP (9 atoms): 2,354 s on 32 vCPUs (AMD EPYC)."]}